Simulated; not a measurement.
{"material": "amorphous SiO₂/largely crystalline HfO₂ with an oxide layer of 75% Y and 25% Ga", "family": "dipole layers between amorphous silica and largely crystalline hafnia", "design": {"dopant": "Ga", "codopant": "Y", "share": 75}, "added_cations_1e14_per_cm2": {"Ga": 1.81, "Y": 5.44}, "method": "Learned potentials made this structure. NEP89 quenched the two films, and PET-MAD relaxed them, and then, with every mass set to 25 u, melted the middle of the stack at 5000 K, held it at 3200 K for 4.5 ps, cooled it to 1400 K in 9 ps and then to 100 K, and relaxed it. r²SCAN at 500 eV (PAW, Γ point, dipole correction) then relaxed it for up to 12 steps, towards 0.12 eV/Å. Atoms tagged 0 stayed where the potentials put them, and those tagged 2 moved as one body. The undoped stacks' and crystalline oxides' values were calculated beforehand in the DFT code, with the same PAW files. A threshold shift is the vacuum step of a blank, which is the same stack with a layer of HfO₂, less this stack's.", "check_against_measurements": "This method missed its check: for six elements, differences between mean shifts were 0.32 V off, where 0.25 was allowed and predicting no change gives 0.44. That supports a large change's direction, and not its size. The other quantities are unchecked. No measured shift was compared for Ga. Measured with Y alone, in other stacks: −0.14 V for 0.1 nm of its oxide, and −0.22 V for 0.7 nm (Zheng et al., IEEE Transactions on Electron Devices, 2022).", "limits": "There is no silicon channel, gate metal or fixed charge, and the layer was put at the interface by hand. The potentials have no explicit long-range electrostatics. PET-MAD's energies favour large dipoles more than r²SCAN's do, so it probably exaggerates differences between layers. The slab's free faces can set its gap. The melt's height is fixed by an assumed volume for each oxide, which the added thickness mostly repeats.", "note": "This is one small glass. Its step scatters from glass to glass by 0.6 to 1.2 V, depending on the layer, so only the mean of many is a prediction. A state's shares are as the DFT code divides it among the atoms, and another division would give other shares.", "zero_of_the_shifts": "The blank only adds HfO₂ to HfO₂, which should shift nothing, yet its vacuum step lies 0.26 ± 0.05 V from that of the stack with no layer, for an unknown cause. So the zero of these shifts is unsure by about that much, and those from the blank were mostly more negative than the measured ones. This layer's mean shift is negative from the blank and positive from the stack with no layer, so the calculation doesn't show which way it moves a threshold.", "threshold_shift_of_all_cells_V": {"mean": -0.229, "standard_error": 0.067, "cells": 128, "mean_from_the_stack_with_no_layer": 0.036}, "r2SCAN": {"vacuum_step_hafnia_less_silica_eV": -1.561, "slab_gap_eV": 4.2, "highest_filled_state_shares": {"O": 0.96, "Si": 0.0, "Hf": 0.04, "Y": 0.0, "Ga": 0.0}, "lowest_empty_state_shares": {"O": 0.5, "Si": 0.02, "Hf": 0.26, "Y": 0.22, "Ga": 0.01}, "threshold_shift_V": -0.438, "largest_force_left_eV_per_angstrom": 0.053, "dopants": {"Ga": {"effective_coordination_number": 4.23, "oxygen_bond_angstrom": 1.883, "share_of_its_oxygens_on_Si": 0.44, "share_of_its_oxygens_on_Hf": 0.56}, "Y": {"effective_coordination_number": 5.47, "oxygen_bond_angstrom": 2.26, "share_of_its_oxygens_on_Si": 0.32, "share_of_its_oxygens_on_Hf": 0.75}}, "Si_O_Si_bridges": 43, "oxygens_on_one_Si": 10, "O_O_bonds": 0}, "HSE06_on_that_structure": {"vacuum_step_hafnia_less_silica_eV": -1.645, "slab_gap_eV": 5.237}, "structure_from_the_learned_potentials": {"cell_angstrom": [10.5, 10.5, 29.0], "elements": "O O O O Si O O Si O O O Si O O Si O O Si O O O O O O O O O O Si O Si O Si O O Si O Si O O O O Si O Si O O Si O O Si Si Si O O Si O O O O O Si Si O Si Si O Si Si Si O O O O O O O O O O O Hf Hf O Hf Hf O O O O O O O O O O O O O Hf O Hf O Hf O O O Hf O O O O Hf O O O O O Hf O Hf O Hf Hf Hf Hf Hf Hf Hf Hf O O O Hf Hf O O Hf O O O Hf O Hf Y Ga O O O Y Ga O O O O O O Y Y Y Y O O O", "tags": "10111101010011110011001101001001100010001001010101010111000000010100100111211111222121211122212122222212121112221111221211211111212212222222111211111111111111111111", "positions_angstrom": [[0.822, 1.708, 10.079], [8.316, 8.392, 5.48], [3.781, 4.35, 14.984], [0.234, 9.864, 12.508], [0.962, 10.021, 13.994], [9.131, 5.196, 12.622], [6.318, 6.711, 5.302], [4.721, 3.722, 13.73], [1.421, 1.264, 5.556], [5.959, 8.866, 10.199], [6.534, 1.057, 5.98], [5.37, 5.598, 5.993], [3.73, 9.992, 10.135], [4.001, 5.301, 9.866], [7.302, 8.766, 11.114], [10.259, 2.866, 12.312], [9.181, 1.003, 5.622], [1.27, 0.757, 8.852], [7.33, 9.991, 12.173], [8.715, 1.329, 10.797], [0.269, 9.429, 5.756], [5.67, 9.144, 5.788], [7.657, 7.375, 11.879], [3.26, 7.628, 8.838], [2.613, 5.385, 7.596], [4.145, 3.822, 12.216], [7.86, 4.992, 8.158], [8.038, 2.604, 7.338], [3.414, 5.115, 11.419], [3.978, 0.631, 5.756], [2.709, 4.539, 6.212], [9.166, 6.161, 10.106], [2.654, 8.82, 9.76], [3.137, 3.019, 6.51], [5.168, 0.045, 8.054], [8.206, 8.943, 8.38], [1.364, 9.684, 9.284], [0.126, 0.5, 6.139], [1.202, 4.577, 5.62], [2.591, 0.856, 7.926], [1.789, 8.523, 13.678], [9.595, 8.329, 7.802], [6.825, 8.054, 6.063], [3.741, 6.34, 12.397], [2.78, 1.459, 6.425], [6.069, 0.963, 10.458], [8.992, 4.563, 5.818], [9.021, 6.51, 11.674], [10.44, 6.802, 5.828], [7.198, 2.046, 12.822], [10.389, 5.257, 6.301], [0.967, 8.431, 12.204], [3.793, 6.082, 8.437], [10.355, 7.292, 12.15], [9.503, 3.619, 9.868], [7.309, 1.034, 11.581], [3.939, 5.173, 5.324], [8.042, 10.459, 7.815], [7.034, 8.044, 7.692], [0.086, 0.824, 7.751], [4.993, 6.322, 7.394], [9.786, 8.22, 6.186], [7.77, 4.099, 6.808], [8.438, 8.951, 9.967], [9.235, 4.966, 9.027], [5.256, 10.266, 9.674], [6.305, 4.276, 6.15], [5.329, 0.082, 6.431], [9.972, 2.357, 10.776], [7.97, 1.132, 6.703], [10.423, 5.112, 7.935], [2.068, 8.142, 11.104], [4.594, 0.117, 19.971], [4.646, 8.929, 18.074], [5.708, 7.013, 23.644], [7.436, 8.777, 18.014], [1.791, 6.927, 19.432], [4.586, 3.534, 20.079], [9.806, 1.568, 18.041], [9.818, 7.02, 19.978], [8.471, 1.762, 21.882], [1.751, 8.758, 23.27], [4.337, 0.01, 22.171], [4.587, 4.98, 17.888], [9.585, 3.512, 22.171], [5.954, 5.293, 19.543], [5.749, 5.256, 21.688], [7.152, 6.93, 19.744], [1.882, 0.072, 19.729], [4.63, 6.963, 19.928], [8.15, 7.008, 23.697], [2.899, 0.009, 23.695], [3.222, 5.26, 21.883], [4.697, 1.968, 18.008], [0.458, 7.011, 23.642], [2.127, 1.887, 17.805], [5.708, 3.509, 23.646], [0.501, 8.758, 21.686], [2.899, 3.509, 23.698], [1.75, 5.259, 23.27], [8.15, 0.009, 23.695], [7.003, 8.758, 23.272], [9.735, 5.214, 18.077], [1.751, 1.757, 23.271], [7.094, 5.692, 17.481], [0.499, 5.26, 21.684], [2.0, 9.026, 17.762], [8.584, 10.438, 18.514], [1.135, 5.105, 14.271], [3.222, 1.761, 21.882], [8.473, 8.759, 21.882], [8.47, 5.26, 21.88], [8.598, 7.053, 18.235], [7.148, 0.001, 19.939], [9.964, 8.828, 18.085], [7.219, 1.263, 17.749], [8.15, 3.511, 23.698], [5.749, 1.751, 21.689], [3.358, 0.055, 18.219], [0.498, 1.75, 21.686], [0.858, 8.752, 19.6], [9.879, 10.487, 20.086], [7.002, 1.758, 23.273], [5.978, 8.718, 19.557], [0.645, 1.778, 19.55], [0.622, 5.175, 19.574], [3.245, 3.478, 18.506], [5.682, 5.157, 16.113], [4.336, 3.51, 22.175], [6.021, 1.754, 19.578], [2.899, 7.009, 23.696], [5.75, 8.757, 21.688], [1.73, 7.008, 16.166], [9.587, 0.01, 22.169], [7.002, 5.259, 23.273], [3.222, 8.759, 21.881], [0.459, 3.511, 23.64], [4.337, 7.011, 22.172], [5.709, 0.01, 23.644], [0.458, 0.01, 23.642], [1.737, 0.894, 14.03], [0.309, 5.371, 16.182], [9.886, 3.461, 20.036], [9.587, 7.01, 22.169], [3.365, 7.134, 17.816], [0.546, 4.518, 12.623], [9.507, 3.908, 15.653], [6.789, 3.285, 16.029], [1.887, 3.504, 19.928], [8.106, 3.65, 13.91], [0.518, 8.418, 16.496], [1.81, 4.804, 11.357], [7.037, 3.54, 19.374], [3.819, 0.411, 16.211], [0.144, 9.766, 15.353], [9.638, 7.024, 16.308], [6.073, 4.646, 13.996], [5.816, 1.293, 16.023], [2.698, 2.026, 15.414], [8.449, 3.338, 17.633], [2.994, 6.557, 14.357], [4.623, 6.799, 15.844], [1.768, 4.739, 17.633], [4.707, 2.189, 14.305]]}, "structure_after_r2SCAN": {"cell_angstrom": [10.5, 10.5, 29.0], "elements": "O O O O Si O O Si O O O Si O O Si O O Si O O O O O O O O O O Si O Si O Si O O Si O Si O O O O Si O Si O O Si O O Si Si Si O O Si O O O O O Si Si O Si Si O Si Si Si O O O O O O O O O O O Hf Hf O Hf Hf O O O O O O O O O O O O O Hf O Hf O Hf O O O Hf O O O O Hf O O O O O Hf O Hf O Hf Hf Hf Hf Hf Hf Hf Hf O O O Hf Hf O O Hf O O O Hf O Hf Y Ga O O O Y Ga O O O O O O Y Y Y Y O O O", "tags": "10111101010011110011001101001001100010001001010101010111000000010100100111211111222121211122212122222212121112221111221211211111212212222222111211111111111111111111", "positions_angstrom": [[0.798, 1.702, 10.073], [8.316, 8.392, 5.48], [3.869, 4.418, 14.749], [0.215, 9.959, 12.261], [0.948, 10.164, 13.736], [9.172, 5.188, 12.53], [6.318, 6.711, 5.302], [4.757, 3.758, 13.486], [1.421, 1.264, 5.556], [5.916, 8.811, 10.158], [6.534, 1.057, 5.98], [5.37, 5.598, 5.993], [3.702, 9.95, 10.143], [4.062, 5.218, 9.765], [7.253, 8.678, 11.066], [10.204, 2.842, 12.263], [9.181, 1.003, 5.622], [1.27, 0.757, 8.852], [7.338, 9.879, 12.139], [8.666, 1.299, 10.766], [0.269, 9.429, 5.756], [5.67, 9.144, 5.788], [7.565, 7.268, 11.805], [3.272, 7.618, 8.819], [2.613, 5.385, 7.596], [4.096, 3.774, 12.016], [7.86, 4.992, 8.158], [8.038, 2.604, 7.338], [3.382, 5.063, 11.25], [3.978, 0.631, 5.756], [2.709, 4.539, 6.212], [9.212, 6.182, 10.073], [2.627, 8.791, 9.723], [3.137, 3.019, 6.51], [5.168, 0.045, 8.054], [8.206, 8.943, 8.38], [1.356, 9.681, 9.256], [0.126, 0.5, 6.139], [1.202, 4.577, 5.62], [2.591, 0.856, 7.926], [1.779, 8.658, 13.484], [9.595, 8.329, 7.802], [6.825, 8.054, 6.063], [3.753, 6.314, 12.165], [2.78, 1.459, 6.425], [6.039, 0.896, 10.487], [8.992, 4.563, 5.818], [8.996, 6.513, 11.63], [10.44, 6.802, 5.828], [7.203, 1.854, 12.888], [10.389, 5.257, 6.301], [0.885, 8.483, 12.063], [3.793, 6.082, 8.437], [10.234, 7.395, 12.165], [9.458, 3.603, 9.856], [7.297, 0.928, 11.581], [3.939, 5.173, 5.324], [8.042, 10.459, 7.815], [7.034, 8.044, 7.692], [0.086, 0.824, 7.751], [4.993, 6.322, 7.394], [9.786, 8.22, 6.186], [7.77, 4.099, 6.808], [8.419, 8.912, 9.965], [9.235, 4.966, 9.027], [5.223, 10.229, 9.664], [6.305, 4.276, 6.15], [5.329, 0.082, 6.431], [9.925, 2.321, 10.732], [7.97, 1.132, 6.703], [10.423, 5.112, 7.935], [1.96, 8.043, 10.99], [4.688, 0.176, 19.57], [4.736, 8.968, 17.704], [5.803, 7.054, 23.244], [7.521, 8.816, 17.629], [1.882, 6.979, 19.077], [4.676, 3.572, 19.686], [9.902, 1.592, 17.653], [9.908, 7.073, 19.593], [8.566, 1.803, 21.481], [1.846, 8.8, 22.87], [4.432, 0.051, 21.77], [4.676, 5.035, 17.525], [9.68, 3.553, 21.77], [6.056, 5.334, 19.159], [5.844, 5.298, 21.288], [7.247, 6.975, 19.373], [1.977, 0.116, 19.358], [4.724, 7.004, 19.534], [8.245, 7.049, 23.296], [2.993, 0.05, 23.294], [3.317, 5.301, 21.482], [4.777, 2.026, 17.601], [0.552, 7.053, 23.242], [2.207, 1.934, 17.447], [5.803, 3.55, 23.245], [0.595, 8.799, 21.285], [2.994, 3.55, 23.298], [1.845, 5.3, 22.87], [8.244, 0.05, 23.294], [7.098, 8.8, 22.871], [9.824, 5.279, 17.72], [1.846, 1.798, 22.87], [7.185, 5.727, 17.13], [0.594, 5.301, 21.284], [2.086, 9.075, 17.388], [8.669, 10.477, 18.127], [1.263, 5.128, 14.008], [3.316, 1.802, 21.481], [8.568, 8.8, 21.481], [8.565, 5.302, 21.48], [8.681, 7.092, 17.859], [7.246, 0.041, 19.559], [10.046, 8.859, 17.705], [7.301, 1.309, 17.382], [8.244, 3.552, 23.297], [5.844, 1.792, 21.288], [3.444, 0.082, 17.841], [0.593, 1.792, 21.286], [0.942, 8.804, 19.218], [9.971, 10.518, 19.687], [7.096, 1.799, 22.872], [6.081, 8.758, 19.17], [0.745, 1.816, 19.155], [0.727, 5.225, 19.196], [3.341, 3.529, 18.136], [5.764, 5.219, 15.766], [4.431, 3.552, 21.774], [6.103, 1.79, 19.18], [2.994, 7.05, 23.295], [5.844, 8.798, 21.287], [1.782, 7.061, 15.864], [9.682, 0.052, 21.769], [7.096, 5.3, 22.872], [3.316, 8.801, 21.48], [0.553, 3.552, 23.24], [4.432, 7.052, 21.771], [5.804, 0.052, 23.243], [0.552, 0.051, 23.242], [1.725, 1.031, 13.726], [0.385, 5.42, 15.862], [9.971, 3.496, 19.613], [9.682, 7.051, 21.768], [3.46, 7.176, 17.489], [0.557, 4.487, 12.45], [9.627, 3.911, 15.365], [6.884, 3.335, 15.71], [1.983, 3.545, 19.558], [8.171, 3.582, 13.73], [0.564, 8.468, 16.121], [1.778, 4.777, 11.148], [7.12, 3.579, 19.018], [3.88, 0.428, 15.844], [0.127, 9.9, 15.09], [9.691, 7.066, 15.912], [6.131, 4.649, 13.66], [5.905, 1.315, 15.646], [2.748, 2.086, 15.133], [8.556, 3.374, 17.324], [3.067, 6.666, 14.093], [4.731, 6.878, 15.511], [1.861, 4.795, 17.285], [4.721, 2.232, 14.047]]}, "run_times": ["melt and quench of 2 cells with the learned potential PET-MAD, 64 runs (164 atoms): 2,831 to 5,038 s each on 4 vCPUs (AMD EPYC, Intel Xeon).", "r²SCAN relaxation, 128 runs (164 atoms): 103 to 878 s each on 16 vCPUs (AMD EPYC, Intel Xeon).", "HSE06 single point, 4 runs (164 atoms): 434 to 702 s each on 16 vCPUs (AMD EPYC, Intel Xeon)."]}